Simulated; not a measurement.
{"formula": "Cs2NaScF6", "space_group": "Fm-3m", "property": "point defect", "of": {"defect": "F vacancy"}, "method": {"name": "r²SCAN supercell at one k-point, searched from several starting structures in PBEsol, corrected for its size, and set against HSE06's band edges", "program": "VASP 6.6.1, with our DFT code for the band edges and the permittivity, our DFT code for the search for higher spins, and pydefect 0.10.1 for the correction", "known_error": "Seven anion vacancies' levels were 0.6 eV from measured ones on average; formation energies were 0.5 eV off for Schottky and Frenkel pairs, nearly all in halides, and a like calculation of neutral oxygen vacancies was 0.8 eV off."}, "notes": ["Charges from +1 to −1 were calculated, in a supercell of 60 atoms whose images lie 10.8 Å apart. There, at one mean-value k-point, away from Γ, VASP relaxed seven defect structures with PBEsol, and then, with r²SCAN, the best at each charge that the defect held. A relaxation stops, often at its first step in the second functional, once it is predicted to gain under 4 meV more in the first or 8 meV in the second, and that gain is counted. One that runs out of steps may have up to 50 meV left. The size correction (after Kumagai and Oba) uses a static permittivity of 7.0.", "The remaining notes are on the crystal's structure and ground state.", "The gap of a halide in r²SCAN is typically 25 to 35% too narrow, by our tests."], "values": {"host_band_gap_eV": 9.44, "stable_charges": [1, 0, -1], "transition_levels": [{"charges": "+1/0", "above_valence_band_eV": 6.81, "below_conduction_band_eV": 2.63}, {"charges": "0/-1", "above_valence_band_eV": 8.74, "below_conduction_band_eV": 0.7}], "formation_energy_with_fermi_level_at_valence_band_top_eV": {"+1": -5.97, "0": 0.83, "-1": 9.57}, "formation_energy_with_fermi_level_in_mid_gap_eV": -1.25, "growth_for_these_energies": {"favours_the_defect": "most", "chemical_potentials_from_elements_at_0_K_eV": {"F": -5.98}, "in_equilibrium_with": ["elemental Cs", "elemental Na", "elemental Sc"]}, "opposite_growth": {"chemical_potentials_from_elements_at_0_K_eV": {"F": -1.09}, "in_equilibrium_with": ["F₂ gas at 1000 K and 1 bar"], "adds_to_formation_energy_eV": 4.89}, "unpaired_electrons": {"+1": 0, "0": 1, "-1": null}, "capture_of_a_carrier": {"charge_before": 0, "captures": "hole", "zero_phonon_line_eV": 6.81, "relaxation_energy_eV": null, "mean_phonon_energy_meV": null, "huang_rhys_factor": null, "classical_barrier_to_nonradiative_capture_eV": null, "emission_peak_if_radiative_eV": null, "emission_width_at_300_K_eV": null}}, "structure": {"cell": {"a": 8.823}, "sites": [["Cs", "8c", 0.25, 0.25, 0.25], ["Na", "4a", 0, 0, 0], ["Sc", "4b", 0.5, 0.5, 0.5], ["F", "24e", 0.2697, 0, 0]], "relaxed_in": "r²SCAN", "starting_structure": "a calculated one from the Materials Project"}, "ground_state": {"method": "r²SCAN", "program": "our DFT code", "energy_above_hull_meV_per_atom": 0, "magnetic_order": "none"}, "notes_on_the_results": {"notes": ["Aligned by the mean electrostatic potential, HSE06's valence-band top lies 1.02 eV below r²SCAN's, and its conduction-band bottom 0.71 eV above r²SCAN's, whose gap is 7.72 eV with the supercell's settings. Unless it is said below, a deep level stays put while those edges move, so its depth changes by that edge's shift.", "At a charge of +1, its nearest Sc (at first 2.03 Å away) moves about 0.3 Å outwards, and its nearest Na (at first 2.38 Å away) moves about 0.2 Å outwards. At a charge of 0, with one unpaired electron and 72% of the atoms' spin on one Sc, its nearest Sc (at first 2.03 Å away) moves by under 0.05 Å on average, and its nearest Na (at first 2.38 Å away) moves about 0.1 Å outwards. At a charge of −1, its nearest Sc (at first 2.03 Å away) moves about 0.15 Å inwards, and its nearest Na (at first 2.38 Å away) moves about 0.15 Å inwards.", "Where a closed shell's last filled and first empty orbitals lay close in energy and were at least partly localised, our DFT code relaxed it in r²SCAN both without spin and as a triplet. For the charge of −1, where they lay 0.40 eV apart, the triplet lies 0.15 eV higher than the closed shell. So the spin at −1 is unsure in r²SCAN. No state with opposed spins and no net moment was sought.", "At a charge of 0 the defect can capture a hole from the valence-band top, which frees 6.81 eV. The energy that the atoms then give to phonons is too sensitive to the small forces that were left on the initial structure, so it isn't given, and nor is what follows from it. Any error in HSE06's gap passes into these energies. The hole is taken from its band's edge, though by this method it first traps itself in this crystal, by 1.57 eV, which would lower the zero-phonon line by as much.", "F₂ is taken as no richer than at 1000 K and 1 bar, and all else is at 0 K. With the Fermi level less than 5.97 eV above the valence-band top its energy is below zero, so it would form until it had pushed the Fermi level back.", "The level (0/−1) lies inside r²SCAN's own conduction band, and would leave the gap if it moved with that edge to HSE06's. By this method, the last electron at a charge of −1 is bound hardly more deeply, if at all, than one that traps itself in the perfect crystal, which gains 1.62 eV with its self-interaction avoided. So it may belong or pass to the host, and that charge may not be stable. HSE06 often makes so wide a gap too narrow, by a few tenths of an eV or, in the widest, by over 2 eV, so levels may lie further from one edge or both than is given, and one just inside the true gap may be missed. The edges' error also passes into the formation energies of charged states, and of those with a shallow or localised carrier."]}, "run_times": {"this_property": ["Our DFT code, r²SCAN single point (10 atoms, 4×4×4 k-mesh): 4 s on 4 vCPUs (AMD EPYC).", "Our DFT code, HSE06 single point with band energies (10 atoms, 3×3×3 k-mesh, bands at 3 k-points): 15 s on 16 vCPUs (AMD EPYC).", "Our DFT code, r²SCAN single point with band energies (10 atoms, 5×5×5 k-mesh, bands at 4 k-points): 4 s on 4 vCPUs (AMD EPYC).", "Our DFT code, r²SCAN DFPT Γ-point phonons, permittivity and Born charges with their ground state (10 atoms, 4×4×4 k-mesh, further k-points of its own for the field's response): 33 s on 4 vCPUs (AMD EPYC).", "pydefect, finite-size charge corrections, 9 runs: 2 to 3 s each on 4 vCPUs, summing to 20 s.", "Our DFT code, r²SCAN relaxation of a supercell's atoms, to compare its spins, 2 runs (59 atoms, 1 k-point): 46 s (3 steps) and 9.7 min (spin-polarised, 4 steps) on 4 vCPUs.", "Its runs, timed or not, include those on the perfect crystal, and any on an element, but not those behind its hull of competing phases."]}}